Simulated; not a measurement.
{"formula": "Y3Au2Ga", "space_group": "P4/mmm", "property": "plasma frequency and Fermi velocity", "method": {"name": "r²SCAN", "program": "The DFT code and BoltzTraP2 26.3.1", "known_error": "In our tests on 28 metals, its plasma frequencies missed the measured ones by 13% in the median and were mostly too high, most of all in the magnets Fe and FeSn, at 1.7 and 2.6 times the measured."}, "notes": ["BoltzTraP2 interpolated the bands from 355 irreducible k-points. The sums over the Fermi surface are at 300 K, without spin–orbit coupling. The plasma frequency is Drude's, unscreened. All electrons are taken to have one mean free path λ, which isn't calculated. Correlations that make electrons heavier are left out."], "values": {"plasma_frequency_eV": 4.22, "rms_fermi_velocity_1e5_m_per_s": 5.44, "resistivity_times_mean_free_path_1e-16_ohm_m2": 16.1, "lowest_plasma_frequency_eV": 3.86, "highest_plasma_frequency_eV": 4.38, "resistivity_times_mean_free_path_along_best_axis_1e-16_ohm_m2": 15.2, "resistivity_times_mean_free_path_along_worst_axis_1e-16_ohm_m2": 18.3}, "structure": {"cell": {"a": 3.577, "c": 10.77}, "sites": [["Y", "1a", 0, 0, 0], ["Y", "2g", 0, 0, 0.3337], ["Au", "2h", 0.5, 0.5, 0.1703], ["Ga", "1d", 0.5, 0.5, 0.5]], "relaxed_in": "r²SCAN", "starting_structure": "a calculated one from the Alexandria database"}, "ground_state": {"method": "r²SCAN", "program": "dft", "energy_above_hull_meV_per_atom": 61, "magnetic_order": "none"}, "notes_on_the_results": {"notes": ["The plasma frequency is 4.38 eV in the ab plane and 3.86 along c, with a root mean square of 4.22. On their own k-mesh, these sums have 0.53 states per eV and atom at the Fermi level.", "The resistivity times λ is 15.2 × 10⁻¹⁶ Ω m² in the ab plane and 18.3 along c, with a harmonic mean of 16.1."]}, "run_times": {"this_property": ["r²SCAN single point with band energies, 2 runs (6 atoms, 324 k-points): 10 s (bands at 60 k-points) and 15 s (bands at 156 k-points) on 4 vCPUs (AMD EPYC).", "r²SCAN single point with band energies, 3 runs (6 atoms, 324 k-points): from 6 s (bands at 355 k-points) to 9 s (bands at 320 k-points) on 16 vCPUs (AMD EPYC), summing to 21 s.", "BoltzTraP2, band interpolation and Boltzmann transport, 3 runs (6 atoms, 6 bands): from 7 s (355 irreducible k-points) to 10 s (156 irreducible k-points) on 4 vCPUs (Intel Xeon), summing to 25 s.", "Together these used 8.9 vCPU-minutes."]}}